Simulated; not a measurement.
{"formula": "Cr3Sn2Se6", "space_group": "C2/m", "property": "electric field gradients and quadrupole couplings", "method": {"name": "r²SCAN", "program": "dft", "known_error": "In our tests on 74 crystals, none a known magnet or with a U, 83 quadrupole couplings lay typically 10% from the measured ones, but small ones can be far off, and in four salts with nearly degenerate d orbitals Fe's Mössbauer splittings were mostly 1.6 to 3 times too large."}, "notes": ["The gradients are for atoms at rest. Vzz is the tensor's principal value of largest size. A coupling is the size of eQVzz/h, for the isotope's tabulated quadrupole moment Q (Stone, IAEA, INDC(NDS)-0833, 2021). A site's number counts its element's sites in the structure's order.", "Spin–orbit coupling is left out, which can move the gradients at and beside Sn. In our tests it moved some heavy elements' by next to nothing, and Bi's in Bi₂Se₃ by over half.", "The gradients are those of the magnetic state, whose order, uneven filling of the orbitals or slight distortion can give a site a gradient or an asymmetry that the structure's symmetry forbids. Where it makes a site's atoms differ, the largest is given. An NQR line leaves out the hyperfine field of that order, which would split it.", "The remaining notes are on the crystal's structure and ground state.", "Without a U, r²SCAN can turn an insulating sulfide or selenide with moments into a metal, as r²SCAN did GaV₄S₈ in our tests, though most such metals had no gap in HSE06 either.", "r²SCAN can give a metal moments that are too large, or that the real one lacks, and can choose the wrong order."], "caution": "Some of these results are doubtful; see the notes after them.", "values": {"sites": {"Cr1": {"Vzz_1e21_V_per_m2": 0.8, "asymmetry": 0.67, "Vzz_axis": "at 51° to its shortest bond (to Se)", "isotope": "53Cr", "quadrupole_coupling_size_MHz": 2.92, "highest_NQR_line_MHz": 1.56}, "Cr2": {"Vzz_1e21_V_per_m2": 0.72, "asymmetry": 0.22, "Vzz_axis": "at 57° to its shortest bond (to Se)", "isotope": "53Cr", "quadrupole_coupling_size_MHz": 2.62, "highest_NQR_line_MHz": 1.32}, "Sn": {"Vzz_1e21_V_per_m2": -3.37, "asymmetry": 0.29}, "Se1": {"Vzz_1e21_V_per_m2": -8.06, "asymmetry": 0.53}, "Se2": {"Vzz_1e21_V_per_m2": -8.99, "asymmetry": 0.61}}}, "structure": {"cell": {"a": 6.627, "b": 11.487, "c": 7.085, "beta": 108.57}, "sites": [["Cr", "2a", 0, 0, 0], ["Cr", "4g", 0, 0.3316, 0], ["Sn", "4h", 0, 0.1677, 0.5], ["Se", "4i", 0.2632, 0, 0.8005], ["Se", "8j", 0.2359, 0.1693, 0.2101]], "relaxed_in": "r²SCAN", "starting_structure": "a calculated one from the Alexandria database"}, "ground_state": {"method": "r²SCAN", "program": "dft", "energy_above_hull_meV_per_atom": 70, "magnetic_order": "ferromagnetic"}, "notes_on_the_results": {"notes": ["By Löwdin's projections, Cr1's d orbitals hold 4.74 electrons, and dxy + dx²−y² − (dxz + dyz)/2 − dz² is +0.04, with z along the axis of Vzz; Cr2's d orbitals hold 4.73 electrons, and dxy + dx²−y² − (dxz + dyz)/2 − dz² is +0.01, with z along the axis of Vzz. These counts move charge from anions to cations, so they compare only between sites with like neighbours, and to about 0.03 electron. A positive imbalance makes Vzz more positive, but uneven p orbitals, which aren't counted, often outweigh it.", "At Sn, Se1 and Se2, a coarser mesh of k-points may change the gradient by up to a quarter, or by 0.04 × 10²¹ V/m² where it is small."]}, "run_times": {"this_property": ["r²SCAN single point with electric field gradients, 2 runs (11 atoms, spin-polarised): 63 s (384 k-points) and 1.9 min (800 k-points) on 16 vCPUs (AMD EPYC).", "r²SCAN single point (11 atoms, 384 k-points, spin-polarised): 66 s on 16 vCPUs (Intel Xeon).", "Together these used 65 vCPU-minutes."]}}